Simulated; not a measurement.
{"formula": "Cu2(OH)3Cl", "space_group": "P2_1/m", "property": "magnetic ordering temperature, exchange couplings and magnons", "method": {"name": "r²SCAN+U+rVV10 (U = 3 eV on Cu) fit to collinear orders' energies, with a classical Monte Carlo", "program": "The DFT code and UppASD 6.0.2", "known_error": "Our tests had too few crystals with such spins to give its error."}, "notes": ["The couplings are from the energies of collinear orders, with the relaxed crystal held. 26 runs were made, in cells of up to 36 atoms. The k-meshes have 24 to 48 points.", "The magnons are from linear spin-wave theory without anisotropy.", "Without a U, this fit gave KCuF₃ five times its measured temperature, so with spins on Cu its temperatures may be far too high.", "The Curie–Weiss temperature is much rougher than an ordering temperature, and can have the wrong sign where couplings compete.", "A coupling's neighbours are the number of such pairs that an atom of its first site has, on average.", "With the same couplings, quantum spins S would have mean-field and Curie–Weiss temperatures (S + 1)/S times as large as these classical ones.", "With a U the couplings and magnons may still be too strong. Classical spins order too low, which can hide that in the temperature.", "An element's sites are numbered as they come in the structure.", "The remaining notes are on the crystal's structure and ground state.", "A real form can lie above another if it is made at high pressure or temperature. DFT can also misrank two forms, as r²SCAN puts rutile above anatase, and hcp Co above bcc.", "In our tests on ten oxides and oxychlorides of divalent Cu, the gap in r²SCAN with a U missed measured ones by 0.4 eV on average, and was from 1.0 too narrow to 0.4 too wide.", "r²SCAN+U+rVV10 can choose the wrong magnetic order, or give one to a crystal that really has none."], "values": {"neel_temperature_K": 14, "mean_field_temperature_K": 27, "curie_weiss_temperature_K": -3.9, "model_keeps_the_order": true, "magnon_bandwidth_meV": 22, "fastest_magnon_speed_km_per_s": 2.1, "slowest_magnon_speed_km_per_s": 1.0, "mean_spins_with_what_they_induce_μB": {"Cu1": 1.0, "Cu2": 1.0}, "chief_couplings": [{"pair": "Cu1–Cu1", "distance_Å": 3.04, "neighbours": 2, "spins": "parallel", "J_meV": 2.23}, {"pair": "Cu2–Cu2", "distance_Å": 3.04, "neighbours": 2, "spins": "opposed", "J_meV": -3.1}, {"pair": "Cu2–Cu2", "distance_Å": 6.08, "neighbours": 2, "spins": "parallel", "J_meV": -0.77}, {"pair": "Cu2–Cu2", "distance_Å": 6.31, "neighbours": 2, "spins": "parallel", "J_meV": 0.12}, {"pair": "Cu1–Cu2", "distance_Å": 3.18, "neighbours": 2, "spins": "parallel", "J_meV": 0.66}, {"pair": "Cu1–Cu2", "distance_Å": 3.18, "neighbours": 2, "spins": "opposed", "J_meV": -0.52}, {"pair": "Cu1–Cu2", "distance_Å": 5.35, "neighbours": 2, "spins": "opposed", "J_meV": 0.07}, {"pair": "Cu1–Cu2", "distance_Å": 6.3, "neighbours": 2, "spins": "parallel", "J_meV": 0.04}]}, "measured": ["Measured: Néel temperature 7.2 K."], "structure": {"cell": {"a": 5.593, "b": 6.075, "c": 5.657, "beta": 93.17}, "sites": [["Cu", "2a", 0, 0, 0], ["Cu", "2e", 0.4996, 0.25, 0.9889], ["O", "2e", 0.1272, 0.25, 0.1731], ["O", "4f", 0.317, 0.5067, 0.854], ["H", "2e", 0.0745, 0.25, 0.3337], ["H", "4f", 0.3008, 0.5306, 0.6833], ["Cl", "2e", 0.7952, 0.25, 0.6298]], "relaxed_in": "r²SCAN+U+rVV10 (U = 3 eV on Cu)", "starting_structure": "a measured one from the Crystallography Open Database"}, "ground_state": {"method": "r²SCAN+U+rVV10", "program": "dft", "energy_above_hull_meV_per_atom": 6, "magnetic_order": "antiferromagnetic"}, "notes_on_the_results": {"notes": ["They are fitted to E = −Σ J e·e over pairs of unit vectors, so a positive J favours parallel spins. There are 16 couplings, out to 6.4 Å, which take in those of longer bonds. Of the couplings, 8 are too small to tell from none, and taken as none. The fit misses the energies by 0.05 meV per spin, where those energies span 6.6 meV per spin.", "All of one atom's couplings add up to: Cu1 +6.74, Cu2 +7.20 meV. In such a sum each counts as positive where it favours this order. In the model, parallel spins lie 4.0 meV per spin above this order, with the structure held.", "In the model this order is stable against every small turn, so no spiral, canting or other order lies lower.", "The remaining notes are on the crystal's structure and ground state.", "The crystal lies 6 meV per atom above another structure of this formula, a measured one (COD 9007718) in space group Pnma."]}, "run_times": {"this_property": ["r²SCAN+U+rVV10 single point, 24 runs (spin-polarised): from 9 s (18 atoms, 48 k-points) to 26 s (36 atoms, 24 k-points) on 16 vCPUs, summing to 6.3 min.", "r²SCAN+U+rVV10 single point, 2 runs (18 atoms, 48 k-points, spin-polarised): 21 to 24 s each on 4 vCPUs (AMD EPYC).", "UppASD, classical Heisenberg Monte Carlo temperature scan with the model's ground state and spin waves (8 spins and 48 couplings per cell, supercells of some thousands of spins): 28 s on 16 vCPUs (Intel Xeon).", "Together these used 1.9 vCPU-hours."]}}